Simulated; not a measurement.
{"formula": "Sc4AuGeC2", "space_group": "P-6m2", "property": "electric field gradients and quadrupole couplings", "method": {"name": "r²SCAN", "program": "dft", "known_error": "These runs use the DFT code's usual PAW data, as the ground state did."}, "notes": ["The gradients are for atoms at rest. Vzz is the tensor's principal value of largest size. A coupling is the size of eQVzz/h, for the isotope's tabulated quadrupole moment Q (Stone, IAEA, INDC(NDS)-0833, 2021). A site's number counts its element's sites in the structure's order.", "Spin–orbit coupling is left out, which can move the gradients at and beside Au. In our tests it moved some heavy elements' by next to nothing, and Bi's in Bi₂Se₃ by over half.", "The gradients are those of the magnetic state, whose order, uneven filling of the orbitals or slight distortion can give a site a gradient or an asymmetry that the structure's symmetry forbids. Where it makes a site's atoms differ, the largest is given. An NQR line leaves out the hyperfine field of that order, which would split it."], "caution": "Some of these results are doubtful; see the notes after them.", "values": {"sites": {"Sc1": {"Vzz_1e21_V_per_m2": 0.24, "asymmetry": 0.0, "isotope": "45Sc", "quadrupole_coupling_size_MHz": 1.27, "highest_NQR_line_MHz": 0.272}, "Sc2": {"Vzz_1e21_V_per_m2": 2.21, "asymmetry": 0.0, "isotope": "45Sc", "quadrupole_coupling_size_MHz": 11.7, "highest_NQR_line_MHz": 2.52}, "Au": {"Vzz_1e21_V_per_m2": 4.95, "asymmetry": 0.0, "Vzz_axis": "along c", "isotope": "197Au", "quadrupole_coupling_size_MHz": 65.5, "highest_NQR_line_MHz": 32.7}, "Ge": {"Vzz_1e21_V_per_m2": -26.4, "asymmetry": 0.0, "isotope": "73Ge", "quadrupole_coupling_size_MHz": 125, "highest_NQR_line_MHz": 20.8}, "C": {"Vzz_1e21_V_per_m2": 0.58, "asymmetry": 0.0}}}, "structure": {"cell": {"a": 3.362, "c": 13.641}, "sites": [["Sc", "2g", 0, 0, 0.3386], ["Sc", "2h", "1/3", "2/3", 0.1599], ["Au", "1a", 0, 0, 0], ["Ge", "1d", "1/3", "2/3", 0.5], ["C", "2i", "2/3", "1/3", 0.2466]], "relaxed_in": "r²SCAN", "starting_structure": "a calculated one from the Open Quantum Materials Database"}, "ground_state": {"method": "r²SCAN", "program": "dft", "energy_above_hull_meV_per_atom": 55, "magnetic_order": "ferromagnetic", "kind_of_order_is_decided_in_this_method": false}, "notes_on_the_results": {"notes": ["By Löwdin's projections in the DFT code, Au's d orbitals hold 9.70 electrons, and dxy + dx²−y² − (dxz + dyz)/2 − dz² is +0.05, with z along the axis of Vzz. These counts move charge from anions to cations, so they compare only between sites with like neighbours, and to about 0.03 electron. A positive imbalance makes Vzz more positive, but uneven p orbitals, which aren't counted, often outweigh it.", "The gradient at Au is less sure than the known error says. Those of linear gold(I) were 11 to 38% too small, and those of square-planar gold(III) up to 1.9 mm/s off, most of all where the measured one is near zero.", "At Sc1, Sc2, Ge and C, a coarser mesh of k-points may change the gradient by up to a quarter, or by 0.04 × 10²¹ V/m² where it is small.", "The remaining notes are on the crystal's structure and ground state.", "The magnetic order is undecided, since a rougher run with opposed spins, which are slight within the atomic spheres, ended near or below parallel spins and wasn't followed up. DFT often gives a metal weak moments that the real one lacks, so this one's may not be real."]}, "run_times": {"this_property": ["r²SCAN single point with electric field gradients (8 atoms, 3,456 k-points, spin-polarised): 10 min on 4 vCPUs (Intel Xeon).", "r²SCAN single point with electric field gradients on a coarser k-mesh as a check (8 atoms, 1,805 k-points, spin-polarised): 2.0 min on 4 vCPUs (Intel Xeon).", "r²SCAN single point (8 atoms, 900 k-points, spin-polarised): 93 s on 4 vCPUs (AMD EPYC).", "Together these used 54 vCPU-minutes."]}}